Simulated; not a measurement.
{"formula": "LiAcSbH", "space_group": "P3m1", "property": "refractive index and optical absorption", "method": {"name": "r²SCAN by independent particles, moved to HSE06's gap, without excitons, local fields, phonons or spin–orbit coupling", "program": "dft", "known_error": "In our tests on 54 crystals with direct gaps over 1.2 eV, it missed the refractive index measured below the gap by 3% on average, while Abbe numbers were about a quarter too high, and absorption near the edge was often only half the measured."}, "notes": ["If p, d or f levels of Sb form a band edge, spin–orbit coupling mixes them, which can brighten a weak or forbidden transition, though not one that parity forbids.", "The onsets share the error of HSE06's gap. In our tests on 150 semiconductors to which it gave 1 to 4 eV, HSE06 missed the measured gap by 0.3 eV on average, and was up to about 1 eV too narrow in ionic ones.", "The remaining notes are on the crystal's structure and ground state.", "The gap in r²SCAN is typically 20 to 30% too narrow, by our tests."], "caution": "Some of these results are doubtful; see the notes after them.", "structure": {"cell": {"a": 4.598, "c": 4.644}, "sites": [["Li", "1a", 0, 0, 0], ["Ac", "1b", "1/3", "2/3", 0.4608], ["Sb", "1c", "2/3", "1/3", 0.951], ["H", "1a", 0, 0, 0.4292]], "relaxed_in": "r²SCAN", "starting_structure": "a calculated one from the Alexandria database"}, "values": {"refractive_index_at_long_wavelengths": 3.11, "electronic_permittivity": 9.7, "refractive_index_at_589_nm": 3.73, "refractive_index_at_589_nm_by_polarisation": {"across c": 3.67, "along c": 3.84}, "birefringence_at_long_wavelengths": 0.108, "birefringence_at_589_nm": 0.167, "abbe_number": null, "onset_of_direct_absorption_at_1_per_μm_eV": 2.52, "onset_above_band_gap_eV": 0.55, "onset_of_direct_absorption_at_10_per_μm_eV": 2.7, "direct_absorption_at_589_nm_per_μm": 0.1, "efficiency_of_an_ideal_solar_cell_0.5_μm_thick_by_direct_absorption_percent": 11.5}, "ground_state": {"method": "r²SCAN", "program": "dft", "energy_above_hull_meV_per_atom": 0, "magnetic_order": "none"}, "notes_on_the_results": {"notes": ["Every transition is moved up by 0.20 eV, which makes the least direct gap 1.97 eV, as in HSE06. That is also its band gap.", "The transition across r²SCAN's least direct gap, at Γ, is weak: its Kane energy 2|p|²/m is 0.15 eV, as a mean over polarisations (0.00 across c and 0.44 along c). The first transition at that point whose mean Kane energy is 1 eV or more lies 0.57 eV higher.", "Direct absorption that is under 1 per μm, but can still matter in a thick piece, begins at the least direct gap of 1.97 eV.", "The polarisations' onsets lie close together: their spread, from where one reaches 1 per μm to where all do, is 0.03 eV.", "Up to 9 eV, the mean ε₂, smoothed by 0.1 eV, has a peak of 20 at 3.0 eV.", "Light of 589 nm lies above the direct gap, so the index there is the real part of a complex one, which we haven't tested and which can change fast with the wavelength. The mean index rises by 0.9861 from 656 to 486 nm, for an Abbe number of 2.8, which doesn't count, since the crystal absorbs at or near those wavelengths.", "Sunlight (AM1.5G) offers 15.3 mA/cm² above the band gap of 1.97 eV, of which a film 500 nm thick on a mirror, with no reflection at its front, absorbs 7.6. With only the radiative loss of a perfect absorber with that gap, a film's efficiency would be 11.5%.", "Spin–orbit coupling, which is left out, narrows the least direct gap by 0.08 eV, and may move the onsets by as much."]}, "run_times": {"this_property": ["HSE06 single point with band energies (4 atoms, 5×5×5 k-mesh, bands at 5 k-points): 16 s on 16 vCPUs (AMD EPYC).", "r²SCAN single point with independent-particle optics, 2 runs (4 atoms, 180 k-points): 5 s (1 k-point for the optics, 20 empty bands) and 46 s (29 empty bands, k·p interpolation between the k-points) on 4 vCPUs (AMD EPYC).", "Together these used 7.7 vCPU-minutes."]}}